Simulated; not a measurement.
{"formula": "ZnCo2O4", "space_group": "Fd-3m", "property": "the electronic and static permittivities, Born charges and optical vibrations at Γ", "method": {"name": "the dielectric response, starting from the crystal as relaxed in r²SCAN+rVV10", "program": "our DFT code", "run_in": "r²SCAN+rVV10", "as_run": ["Our DFT code calculated the response to a field by perturbation theory in r²SCAN, and the vibrations at Γ from displacements in r²SCAN+rVV10, for the relaxed crystal."], "by_quantity": ["birefringence: r²SCAN, of the electrons alone, at long wavelengths; in size", "electronic permittivity: r²SCAN", "refractive index: r²SCAN, of the electrons alone, at long wavelengths"], "in_general": "Perturbation theory gives the electronic permittivity and, except in most magnets, the Born charges. Where it can't take the ground state's functional, another stands in. Harmonic vibrations give the ions' part. Against measurements, r²SCAN's electronic permittivity was typically 5% off (HSE06's 2%), at worst 31% high or 66% low, and the top frequency 3%. Across 120 crystals, r²SCAN's static permittivity was typically 4% off below 20, and 21% above. Our DFT code gives the electrons' response and force constants. A repeat uses VASP. Our own scripts take slopes where runs give only forces or Berry phases, impose symmetry and sum rules, find the modes, and apply Gonze and Lee's formulas."}, "notes": ["Our DFT code calculated the response to a field by perturbation theory in r²SCAN, and the vibrations at Γ from displacements in r²SCAN+rVV10, for the relaxed crystal."], "values": {"electronic_permittivity": "6.81 (in r²SCAN)", "static_permittivity": 9.7, "refractive_index": "2.609 (in r²SCAN)", "birefringence": "0 (in r²SCAN)", "lowest_optical_vibration_at_Γ_in_cm⁻¹": 185, "highest_vibration_at_Γ_without_the_longitudinal_shift_in_cm⁻¹": 732, "highest_vibration_at_Γ_with_the_longitudinal_shift_in_cm⁻¹": 732}, "structure": {"origin_choice": 2, "cell": {"a": 8.039}, "sites": [["Zn", "8a", 0.125, 0.125, 0.125], ["Co", "16d", 0.5, 0.5, 0.5], ["O", "32e", 0.264, 0.264, 0.264]], "relaxed_in": "r²SCAN+rVV10", "starting_structure": "a calculated one from the Materials Project"}, "notes_on_the_results": {"notes": ["Electronic permittivity ε∞, with the ions held: 6.81. Well below the gap and above the vibrations, the mean gives a refractive index of 2.609.", "Born charges in e, as means over directions: Zn +2.24, Co +2.30 (principal values +1.67, +1.67 and +3.57), O −1.71.", "Static permittivity, with the ions free and the cell held: 9.74. Of the 2.93 that the ions add to the mean, 1.64 comes from the vibration at 587 cm⁻¹ (kinetic energy 70% O and 30% Co), 0.81 from that at 205 cm⁻¹ (64% Zn, 26% Co and 11% O) and 0.32 from that at 673 cm⁻¹ (85% O and 13% Co). The polar vibrations' mean frequency, weighted by what each adds and taken over inverse squares, is 336 cm⁻¹.", "Optical vibrations at Γ, without the longitudinal shift, in cm⁻¹: 185 (×3), 205* (×3), 244 (×3), 377 (×2), 398* (×3), 473 (×3), 489, 503 (×2), 537 (×3), 538 (×2), 540 (×3), 587* (×3), 641 (×3), 673* (×3), 708, 732. Those marked * are infrared-active. The lowest one's kinetic energy is 94% Zn, and the highest one's 100% O. With the field that a long polar wave brings, the polar vibrations reach 708 cm⁻¹ at most, so the highest frequency is still the 732 of one that isn't polar."]}, "run_times": {"this_calculation": ["Our DFT code, r²SCAN+rVV10 finite-difference Γ-point phonons with their ground state (14 atoms, 5×5×5 k-mesh): 16 s on 16 vCPUs (Intel Xeon).", "Our DFT code, r²SCAN DFPT permittivity and Born charges with their ground state (14 atoms, 5×5×5 k-mesh, further k-points of its own for the field's response): 8 s on 16 vCPUs (Intel Xeon).", "Together these used 6.4 vCPU-minutes."]}}